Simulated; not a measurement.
{"formula": "EuAl3AmO7", "space_group": "Cmm2", "property": "band gap", "method": {"name": "HSE06, without phonons or spin–orbit coupling", "program": "our DFT code", "known_error": "In our tests on three rock-salt chalcogenides of divalent europium, HSE06's gap was 1 to 1.5 eV narrower than the measured one, and we have no test on its other compounds."}, "notes": ["The least direct gap is taken within one spin.", "With divalent europium this gap depends on the code: VASP's is usually about 0.3 eV narrower than our DFT code's.", "With americium this gap may depend on the code: in our one test, of its diiodide, VASP's was 0.4 eV narrower than our DFT code's.", "HSE06's band edges were sought on its k-mesh, at points where the ground state's bands lie at or near their edges, and where its own levels pointed to a narrower gap. So a place that symmetry doesn't fix is usually taken from those bands, and is only rough.", "HSE06 with spin–orbit coupling isn't set up here for magnets.", "Spin–orbit coupling, which is left out, splits a partly filled f shell, and may change this gap markedly.", "Coordinates of k are in the reciprocal axes of the conventional cell.", "The remaining notes are on the crystal's structure and ground state.", "Nearly all the compounds of Am from which the hull is built are copies of like elements' compounds, so a missing competing phase is likelier than usual.", "r²SCAN can make the volume of a compound of divalent Eu 5% too small.", "A partly filled 5f shell has several states in r²SCAN, and a calculation can end in one that is up to 0.1 eV per atom above the lowest, with another gap and another ranking of the magnetic orders. In our tests against measurement, r²SCAN bound trivalent americium too weakly, by about 0.8 eV for each Am atom, and tetravalent by 0.4. So it can make americium divalent where it really isn't.", "The ground state's moments on americium are the spins alone, without the orbital moments that spin–orbit coupling brings. In trivalent americium, the usual kind, the orbital moment cancels the spin, so americium may really have no moment.", "r²SCAN can give a metal moments that are too large, or that the real one lacks, and can choose the wrong order."], "caution": "The crystal's structure or ground state is in some doubt; see the notes after the results.", "values": {"band_gap_eV": 0.22, "gap_type": "indirect, but nearly direct", "valence_top_at": "zone-boundary point k = (0, 1, 0)", "conduction_bottom_at": "near k = (0.56, 0, 0.06)", "least_direct_gap_eV": 0.24, "least_direct_gap_at": "near k = (0.67, 0, 0)", "band_gap_with_spin_orbit_eV": null}, "structure": {"cell": {"a": 11.071, "b": 11.075, "c": 5.185}, "sites": [["Eu", "4e", 0, 0.1613, 0], ["Al", "4c", 0.25, 0.25, 0.4881], ["Al", "4d", 0.1436, 0, 0.5271], ["Al", "4e", 0, 0.3564, 0.4507], ["Am", "4d", 0.3381, 0, 0.9774], ["O", "2a", 0, 0, 0.6634], ["O", "2b", 0, 0.5, 0.3127], ["O", "4d", 0.1428, 0, 0.1926], ["O", "4e", 0, 0.3611, 0.7856], ["O", "8f", 0.1245, 0.2877, 0.2976], ["O", "8f", 0.2136, 0.1243, 0.6804]], "relaxed_in": "r²SCAN", "starting_structure": "a guess, made by putting other elements into another crystal's structure, with its cell estimated from like compounds, by learned potentials and a fit to DFT's volumes"}, "ground_state": {"method": "r²SCAN", "program": "our DFT code", "energy_above_hull_meV_per_atom": 0, "band_gap_eV": 0.0, "band_gap_with_spin_orbit_eV": 0.0, "magnetic_order": "ferromagnetic", "kind_of_order_is_decided_in_this_method": false}, "notes_on_the_results": {"notes": ["At their nearest, the two edges' k-points lie 0.26 Å⁻¹ apart.", "Both edges belong to the majority spin.", "The remaining notes are on the crystal's structure and ground state.", "The magnetic order is undecided, since the lowest states are too close to rank with confidence.", "The ground state's Fermi level lies less than 0.1 eV below a gap of about 1.2 eV, with 2 holes between them for every 24 atoms. r²SCAN puts europium's filled 4f states too high, which often closes a gap, and then makes its magnetic order unreliable. In that functional the crystal's electrons nearly fill whole bands, so the real one may well be a semiconductor. r²SCAN puts the filled 5f levels of americium too high and the empty ones too low, which can close a gap, and then makes its magnetic order unreliable. Such salts are usually insulators, so the real crystal may well have a gap."]}, "run_times": {"this_property": ["Our DFT code, HSE06 single point with band energies, 2 runs (24 atoms, 54 k-points, spin-polarised): 23 min (bands at 8 k-points) and 27 min (bands at 5 k-points) on 16 vCPUs (AMD EPYC).", "Our DFT code, HSE06 single point with band energies (24 atoms, 54 k-points, bands at 5 k-points, spin-polarised): 17 min on 32 vCPUs (Intel Xeon).", "Our DFT code, PBEsol+U single point, 2 runs (24 atoms, 8 k-points, spin-polarised): 21 to 55 s each on 4 vCPUs.", "Our DFT code, PBEsol+U search for the lowest filling of the orbitals (24 atoms, 8 k-points, spin-polarised, light settings): 4.4 min on 4 vCPUs (Intel Xeon).", "Together these used 23 vCPU-hours."]}}